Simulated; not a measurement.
{"material": "amorphous Ge₁₇Si₁₅As₈Se₆₀", "nominal_atomic_percent": {"As": 8.0, "Ge": 17.0, "Se": 60.0, "Si": 15.0}, "how_its_cells_were_made": "A learned potential (a NEP) cooled 6 melts of about 100 atoms (starting temperature 1200 K) at 0.7 K/ps, under 0.3 GPa, and another, PET-MAD, annealed them. VASP, in r²SCAN+rVV10 without spin, then relaxed each glass's atoms and volume at 0 K. The melts were cooled under a load, which was chosen to bring six trial glasses near their measured densities. So fast a quench leaves more disorder than a real glass has, and the composition may really crystallise or unmix.", "cell": "Number 6 of 6. One cell's values scatter about the glass's.", "atoms_in_the_cell": {"As": 8, "Ge": 17, "Se": 60, "Si": 15}, "structure": {"method": "A learned potential's quench, last relaxed in r²SCAN+rVV10 by our DFT code.", "cubic_cell_side_angstrom": 14.195, "positions_angstrom": {"As": [[12.72, 6.22, 4.51], [3.13, 1.54, 10.12], [2.06, 2.59, 12.19], [6.11, 13.64, 5.84], [6.72, 11.26, 3.1], [1.71, 5.06, 9.59], [7.71, 8.94, 2.98], [10.57, 7.04, 12.23]], "Ge": [[0.25, 7.66, 0.04], [1.26, 11.68, 11.11], [4.27, 3.42, 7.52], [11.63, 9.83, 0.18], [9.25, 10.2, 11.7], [3.8, 1.5, 4.66], [5.39, 8.44, 3.73], [6.23, 13.45, 0.6], [9.86, 13.06, 9.53], [7.27, 1.55, 6.38], [7.2, 12.34, 7.77], [7.06, 1.72, 8.87], [5.38, 5.0, 4.7], [10.43, 2.14, 8.04], [8.42, 6.69, 5.78], [5.29, 0.41, 2.66], [4.71, 6.93, 1.89]], "Se": [[12.34, 3.4, 7.42], [11.55, 0.47, 9.32], [9.29, 9.69, 13.99], [4.64, 10.62, 4.23], [0.9, 6.52, 4.95], [9.8, 4.46, 4.69], [0.05, 6.5, 8.59], [14.12, 2.99, 11.08], [12.93, 8.93, 12.67], [2.86, 12.83, 1.71], [6.29, 5.19, 2.54], [5.1, 7.16, 5.7], [10.77, 1.73, 2.24], [5.8, 10.44, 7.79], [6.96, 7.18, 9.51], [8.84, 3.21, 9.45], [6.94, 10.64, 11.42], [12.48, 11.94, 0.89], [1.47, 0.91, 4.19], [13.61, 5.26, 0.08], [2.79, 5.71, 1.13], [3.25, 4.01, 5.16], [8.67, 13.52, 0.69], [0.59, 10.43, 3.64], [1.67, 7.36, 12.17], [12.84, 9.02, 6.68], [11.99, 5.74, 10.78], [1.87, 2.78, 8.4], [8.53, 5.63, 12.24], [9.45, 11.51, 7.79], [4.11, 0.17, 6.9], [5.32, 2.7, 10.25], [7.74, 2.73, 13.97], [14.17, 10.15, 9.85], [3.85, 2.12, 1.5], [0.22, 1.15, 0.71], [2.89, 12.13, 9.41], [9.56, 1.04, 6.14], [11.68, 11.78, 4.6], [4.6, 5.23, 11.92], [10.21, 6.52, 7.53], [4.95, 13.76, 12.68], [2.33, 10.93, 13.06], [6.89, 4.0, 6.31], [5.97, 11.1, 0.84], [13.15, 4.11, 3.4], [11.17, 2.81, 12.88], [2.4, 9.25, 6.97], [10.53, 12.19, 11.59], [11.75, 8.72, 2.26], [0.36, 12.44, 6.85], [4.03, 8.81, 10.54], [3.67, 5.91, 8.33], [14.11, 13.6, 11.54], [7.47, 13.71, 9.89], [8.91, 8.96, 5.04], [10.0, 5.4, 1.31], [7.24, 1.86, 3.25], [10.09, 8.48, 10.34], [5.12, 8.05, 14.04]], "Si": [[9.48, 4.14, 13.64], [1.33, 0.44, 13.01], [12.79, 4.38, 12.42], [6.13, 9.31, 9.76], [12.67, 10.74, 2.81], [2.99, 13.05, 13.63], [4.83, 6.7, 10.2], [0.62, 7.83, 6.79], [1.37, 10.92, 8.21], [11.41, 5.13, 6.24], [3.44, 6.65, 13.34], [2.08, 0.79, 2.01], [13.57, 10.89, 5.51], [10.98, 3.93, 2.76], [8.61, 1.45, 1.48]]}}, "density": {"method": "The volume that VASP's r²SCAN+rVV10 gave after the learned potential's quench.", "known_error": "It was about 4% under the measured density in 32 chalcogenide glasses and films.", "g_per_cm3": 4.06}, "thermal_conductivity": {"method": "Calculated by the harmonic theory of Allen and Feldman, in r²SCAN+rVV10 without spin, by our plane-wave PAW DFT code. That relaxed the cell's atoms again at its volume, to 0.003 eV/Å, and found its force constants by perturbation theory, at 300 eV and Γ. They were interpolated to 4×4×4 wavevectors, with the long-ranged forces of the Born charges. A mode's diffusivity sums its couplings to the others by the heat flux, and we gave that sum's delta function a Gaussian's standard deviation of 0.45 meV, which is four spacings of the lower half of the modes. The modes have Bose–Einstein statistics, and the structure is frozen at every temperature. Anharmonicity, the long free paths of sound waves, any electrons' heat and a film's interfaces are left out.", "known_error": "It usually reads low, and it failed its check on changes. For about 35 chalcogenide glasses and films at room temperature, it gave a median of about 0.75 of the measured value, and 0.6 to 1.15 for eight in ten. Most bulk selenides read about 0.7, as did Ge₂Sb₂Te₅, the best-measured film, while one laboratory's films and two Te-rich glasses mostly read high. It followed the changes among bulk Ge–Ga–Se glasses, but among like tellurides it did worse than assuming none. Other temperatures are unchecked, and many such glasses soften or crystallise below 600 K.", "cautions": ["Some of these results are doubtful; see the notes after them."], "at_300_k_w_per_m_k": 0.166, "along_x_y_and_z_at_300_k_w_per_m_k": [0.134, 0.168, 0.196], "by_temperature_w_per_m_k": {"100 K": 0.147, "150 K": 0.157, "200 K": 0.162, "250 K": 0.165, "300 K": 0.166, "400 K": 0.168, "500 K": 0.168, "600 K": 0.169}, "notes_on_the_results": {"cautions": ["In this cell, some interpolated modes away from Γ are imaginary, and are left out."]}}, "dielectric_response": {"method": "Perturbation theory in r²SCAN+rVV10 by our DFT code, on one shifted k-point, with the ions' part from the harmonic modes at Γ. One soft mode can dominate that part in a cell.", "known_error": "These weren't checked against measurements, and defect levels in a quenched cell's gap can inflate them. In 99 chalcogenide cells the electronic constant was a median 6% above that of a method in VASP, and the static one 9%. In this cell, the program warned that the k-points may be too few for this response.", "electronic_dielectric_constant": 7.31, "static_dielectric_constant": 11.9, "mean_born_charges_e": {"As": 1.28, "Ge": 2.17, "Se": -1.35, "Si": 2.27}}, "run_times": ["r²SCAN+rVV10 relaxation, perturbation theory with a field and Allen–Feldman sums in our DFT code (100 atoms): 975 s on 16 vCPUs (AMD EPYC)."]}